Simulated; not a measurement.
{"formula": "V2Mo4Al3C3", "space_group": "C2/c", "property": "electric field gradients and quadrupole couplings", "method": {"name": "r²SCAN", "program": "dft", "known_error": "In our tests on 74 crystals, 83 quadrupole couplings of various elements lay typically 10% from the measured ones, and within 25% four times in five, though small ones can be far off."}, "notes": ["The gradients are for atoms at rest. Vzz is the tensor's principal value of largest size. A coupling is the size of eQVzz/h, for the isotope's tabulated quadrupole moment Q (Stone, IAEA, INDC(NDS)-0833, 2021). A site's number counts its element's sites in the structure's order."], "values": {"sites": {"V": {"Vzz_1e21_V_per_m2": 1.37, "asymmetry": 0.08, "isotope": "51V", "quadrupole_coupling_size_MHz": 1.73, "highest_NQR_line_MHz": 0.37}, "Mo1": {"Vzz_1e21_V_per_m2": 2.42, "asymmetry": 0.22, "isotope": "95Mo", "quadrupole_coupling_size_MHz": 1.28, "highest_NQR_line_MHz": 0.382}, "Mo2": {"Vzz_1e21_V_per_m2": 2.39, "asymmetry": 0.24, "isotope": "95Mo", "quadrupole_coupling_size_MHz": 1.27, "highest_NQR_line_MHz": 0.378}, "Al1": {"Vzz_1e21_V_per_m2": -3.7, "asymmetry": 0.06, "Vzz_axis": "at 39° to its shortest bond (to Mo)", "isotope": "27Al", "quadrupole_coupling_size_MHz": 13.1, "highest_NQR_line_MHz": 3.93}, "Al2": {"Vzz_1e21_V_per_m2": -3.72, "asymmetry": 0.06, "Vzz_axis": "at 39° to its shortest bond (to Mo)", "isotope": "27Al", "quadrupole_coupling_size_MHz": 13.2, "highest_NQR_line_MHz": 3.96}, "C1": {"Vzz_1e21_V_per_m2": -0.23, "asymmetry": 0.23}, "C2": {"Vzz_1e21_V_per_m2": 0.1, "asymmetry": 0.04}}}, "structure": {"cell": {"a": 8.933, "b": 5.16, "c": 13.622, "beta": 102.59}, "sites": [["V", "8f", 0.0563, 0.0843, 0.9155], ["Mo", "8f", 0.1131, 0.4193, 0.0894], ["Mo", "8f", 0.219, 0.4156, 0.4106], ["Al", "4e", 0, 0.592, 0.25], ["Al", "8f", 0.1626, 0.0797, 0.2496], ["C", "4c", 0.25, 0.25, 0], ["C", "8f", 0.0799, 0.2396, 0.5]], "relaxed_in": "r²SCAN", "starting_structure": "a calculated one from the Open Quantum Materials Database"}, "ground_state": {"method": "r²SCAN", "program": "dft", "energy_above_hull_meV_per_atom": 73, "magnetic_order": "none"}, "notes_on_the_results": {"notes": ["By Löwdin's projections, Al1's p orbital along the axis of Vzz holds 0.94 electrons, and the two across it 0.68 each on average; Al2's p orbital along the axis of Vzz holds 0.95 electrons, and the two across it 0.67 each on average. These counts move charge from anions to cations, so they compare only between sites with like neighbours, and to about 0.03 electron. In our tests such counts followed large changes of a gradient, but not always those of about 10%.", "At V, Mo1, Mo2, C1 and C2, a coarser mesh of k-points may change the gradient by up to a quarter, or by 0.04 × 10²¹ V/m² where it is small."]}, "run_times": {"this_property": ["r²SCAN single point with electric field gradients, 2 runs (24 atoms): 18 s (300 k-points) and 35 s (676 k-points) on 16 vCPUs (AMD EPYC).", "r²SCAN single point (24 atoms, 300 k-points): 20 s on 16 vCPUs (AMD EPYC).", "Together these used 19 vCPU-minutes."]}}